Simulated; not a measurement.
{"formula": "CaMg2BiN", "space_group": "P4/mmm", "property": "orbital make-up of the electronic states", "method": {"name": "r²SCAN, with Löwdin's projections of the states", "program": "our DFT code", "known_error": "In our tests on 61 crystals, our DFT code and VASP agreed within 0.05 eV on a centre and 1 point on a share nine times in ten, but another choice of orbitals often changes a share by 10 to 60% of itself, and typically moves a centre by 0.1 eV, or by 0.3 for an early metal's d and 0.7 for a metal's p."}, "notes": ["Our DFT code projects the states on free atoms' orbitals, made orthogonal by Löwdin's method, and our own script averages over energy, so counts and shares are approximate.", "A shell's centre is the mean energy of the middle 80% of its filled states, over all its element's atoms, and its marks are the means around their 10% and 90% points. Its count includes its share of the bonds, so a formally empty shell has one too.", "What a shell has below the lowest energy that is counted, as in the 2s bands of N, O and F, is left out, so its count can be short.", "Energies are from the Fermi level, and states are counted down to −12 eV, or −17 for Bi 6s. A shell may have gaps between its marks, so its centre is a mean and needn't be a level. Weight in a distant band can pull a mark far out, and the centre too.", "Densities of states are of both spins, and are converged to about 5%, except beside narrow peaks and in dips. Those at the Fermi level are averaged over about 0.1 eV, so beside a steep edge they take in its tail.", "The rest of the states lies in shells that aren't named, such as most elements' outer s, or in no orbital, as between the atoms. Most metals' empty p shells aren't projected on, so their neighbours' counts and shares take in part of that weight.", "The empty d shell of Ca is projected on for the shares, and not for the counts.", "The d shell of Ca is wide enough to take in part of the neighbours' states, so its weight at the Fermi level can be too high.", "These states are calculated without spin–orbit coupling, which would split Bi 6p."], "caution": "The crystal's structure or ground state is in some doubt; see the notes after the results.", "values": {"filled_shells": {"Bi 6s": {"electrons_per_atom": 1.8, "centre_eV": -10.93, "lower_mark_eV": -11.2, "upper_mark_eV": -9.1}, "Bi 6p": {"electrons_per_atom": 4.9, "centre_eV": -2.32, "lower_mark_eV": -4.5, "upper_mark_eV": -1.0}, "N 2p": {"electrons_per_atom": 4.9, "centre_eV": -2.8, "lower_mark_eV": -4.5, "upper_mark_eV": -1.3}}, "states_at_the_fermi_level_per_eV_per_atom": 0.001, "mean_states_per_eV_per_atom_in_ranges_from_the_fermi_level": {"−1.5 to 0 eV": 0.33, "−0.3 to 0 eV": 0.018, "0 to 0.3 eV": 0.001, "0 to 1.5 eV": 0.063}, "shares_at_the_fermi_level_percent": {"Bi 6p": 73, "N 2p": 19, "Ca 3d": 2, "the rest": 5}, "states_at_the_fermi_level_per_eV_per_atom_of_its_element": {"Ca 3d": 0.0, "Bi 6s": 0.0, "Bi 6p": 0.004, "N 2p": 0.001}}, "structure": {"cell": {"a": 4.439, "c": 4.856}, "sites": [["Ca", "1a", 0, 0, 0], ["Mg", "2e", 0, 0.5, 0.5], ["Bi", "1c", 0.5, 0.5, 0], ["N", "1b", 0, 0, 0.5]], "relaxed_in": "r²SCAN", "starting_structure": "a calculated one from the Alexandria database"}, "ground_state": {"method": "r²SCAN", "program": "our DFT code", "energy_above_hull_meV_per_atom": 102, "magnetic_order": "none"}, "notes_on_the_results": {"notes": ["Within 1.5 eV of the Fermi level the density of states, per eV and atom and averaged over about 0.1 eV, is highest (0.80) at −1.15 eV. It stays above half of that from −2.58 to −0.98 eV, which reaches beyond those 1.5 eV. Unaveraged, it is under 0.002, as in a gap or a very light band, from about −0.07 to +0.28 eV.", "The remaining notes are on the crystal's structure and ground state.", "The ground state's bands, in r²SCAN, touch or overlap only slightly, and that functional can close a real gap."]}, "run_times": {"this_property": ["Our DFT code, r²SCAN single point with density of states, 2 runs (5 atoms, 8×8×8 k-mesh, 3,150-point k-mesh for the density of states): 25 to 29 s each on 4 vCPUs (AMD EPYC).", "Of these, the runs added for the analysis of the shells (methods run: r²SCAN) used 1.7 vCPU-minutes.", "Of these, the runs added for the analysis of the Fermi level (methods run: r²SCAN) used 1.9 vCPU-minutes.", "A calculation may also rest on runs that weren't added for it."]}}